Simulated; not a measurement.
{"formula": "Ca6Ni2Ag", "space_group": "Immm", "property": "vacancy", "of": {"defect": "Ag vacancy", "site": ["Ag", "2d", 0.5, 0, 0.5], "charge": 0}, "method": {"name": "r²SCAN supercell, relaxed in a fixed cell", "program": "dft", "known_error": "In 25 pure metals the vacancy's energy was 0.3 eV from the measured one on average and up to 1.1 eV off; no alloy or metallic compound was checked, and of magnetic compounds only two oxides, whose O vacancies were 0.3 and 0.9 eV too high."}, "notes": ["It is in a supercell of 54 atoms that repeats every 10.0 Å.", "In the compound the chemical potential of Ag is at most its element's, and wherever it is lower, the vacancy costs less by as much.", "An element's sites are numbered in the order in which the structure lists them."], "structure": {"cell": {"a": 9.725, "b": 9.97, "c": 10.468}, "sites": [["Ca", "8l", 0, 0.2977, 0.2224], ["Ca", "8m", 0.1933, 0, 0.1764], ["Ca", "8n", 0.2927, 0.3189, 0], ["Ni", "4g", 0, 0.1168, 0], ["Ni", "4i", 0, 0, 0.3908], ["Ag", "2b", 0, 0.5, 0.5], ["Ag", "2d", 0.5, 0, 0.5]], "relaxed_in": "r²SCAN", "starting_structure": "a calculated one from the Alexandria database"}, "values": {"formation_energy_with_its_atom_put_in_its_element_eV": 0.81, "the_same_with_no_atom_moved_eV": 0.89, "element_as": "fcc Ag (space group Fm-3m)", "change_of_net_moment_muB": 0.0}, "ground_state": {"method": "r²SCAN", "program": "dft", "energy_above_hull_meV_per_atom": 54, "magnetic_order": "none"}, "notes_on_the_results": {"notes": ["Of the sites that DFT relaxed, the cheapest is Ag2.", "Relaxing moves the nearest atoms: 8 Ca by between 0.10 Å inwards and 0.15 Å outwards.", "A learned potential (PET-OMat) gave DFT its first guesses, and found no other low minimum by pushing the atoms around this vacancy. Also relaxed: Ag1, 0.16 eV higher (its largest move is Ca's 0.07 Å). That comparison is only on the relaxation's coarser k-points."]}, "run_times": {"this_property": ["The learned potential PET-OMat, relaxations of a supercell with a vacancy (53 atoms, 2 defect positions): 39 s on 16 vCPUs (Intel Xeon).", "r²SCAN relaxation in a fixed cell, 5 runs (9 k-points): from 17 s (53 atoms, 3 steps) to 2.2 min (53 atoms, spin-polarised, 3 steps) on 16 vCPUs (AMD EPYC), summing to 5.0 min.", "r²SCAN single point, 13 runs: from 65 s (53 atoms, 9 k-points, spin-polarised) to 14 min (53 atoms, 120 k-points, spin-polarised) on 16 vCPUs, summing to 55 min.", "r²SCAN single point (18 atoms, 3×3×3 k-mesh): 12 s on 4 vCPUs (AMD EPYC).", "Together these used 16 vCPU-hours.", "Its runs, timed or not, include those on the perfect crystal, but not any shared ones behind its element's energy."]}}